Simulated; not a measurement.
{"formula": "C8H6Br2Cl2CuN4", "space_group": "P2_1/c", "property": "lattice thermal conductivity", "of": {"temperature_K": 600}, "method": {"name": "the phonons' Boltzmann equation with three-phonon, four-phonon and isotope scattering but none by spins, and wave-like tunnelling between branches, on forces from r²SCAN+rVV10", "program": "The DFT code, phono3py 4.13 and FourPhonon 1.3, with our own scripts for the force constants", "known_error": "In our tests near 300 K, some in PBEsol, crystals that were too anharmonic for this method or had imaginary modes came out at 0.3 to 4 times the measured value."}, "notes": ["The forces are those of the antiferromagnetic state that was calculated, at 0 K. Heat that the spins carry is left out, and so is their scattering of phonons. That scattering would lower the lattice's part, above all where the spins are disordered. In our test at 300 K, MnF₂, MnO and MnTe, and NiO and Fe₂O₃ with a U, came out at 0.7 to 1.4 times their measured conductivities, but Cr₂O₃ at 3.4 times.", "Wavevectors q are in the reciprocal axes of the conventional cell.", "The remaining notes are on the crystal's structure and ground state.", "r²SCAN binds monovalent Cu in halides too weakly against divalent Cu and the metal, by 0.3 to 0.5 eV for each Cu atom in our tests against measurement. So it makes the real CuCl, CuBr and CuI unstable, and halides with less Cu too stable.", "Without a U, the gap in r²SCAN+rVV10 of a compound with moments on an open d shell can be several times too narrow.", "r²SCAN+rVV10 can choose the wrong magnetic order, or give one to a crystal that really has none."], "caution": "Some of these results are doubtful; see the notes after them.", "structure": {"cell": {"a": 3.821, "b": 9.99, "c": 15.998, "beta": 97.86}, "sites": [["Cu", "2a", 0, 0, 0], ["C", "4e", 0.0057, 0.1236, 0.8322], ["C", "4e", 0.0133, 0.7279, 0.7257], ["C", "4e", 0.14, 0.7296, 0.0674], ["C", "4e", 0.1698, 0.6294, 0.1285], ["N", "4e", 0.0523, 0.6468, 0.5883], ["N", "4e", 0.1009, 0.6479, 0.206], ["H", "4e", 0.0434, 0.2114, 0.7105], ["H", "4e", 0.0695, 0.0225, 0.8152], ["H", "4e", 0.1867, 0.7117, 0.0032], ["Br", "4e", 0.435, 0.1324, 0.0882], ["Cl", "4e", 0.3026, 0.029, 0.6023]], "relaxed_in": "r²SCAN+rVV10", "starting_structure": "a measured one from the Crystallography Open Database"}, "values": {"conductivity_W_per_m_K": null}, "ground_state": {"method": "r²SCAN+rVV10", "program": "dft", "energy_above_hull_meV_per_atom": 286, "magnetic_order": "antiferromagnetic"}, "notes_on_the_results": {"notes": ["Those differ slightly, which adds to the error of any difference between the runs, and can by itself fail a check.", "The conductivity isn't settled, since the calculation gives its phonons a mean width of 40.0% of their frequencies, counting none as over 100%, which is too wide for the method, whose limit is 8%. That width may be the method's error, since the crystal has stiff bonds, with phonons up to 3206 cm⁻¹, and where such bonds swing, as in a molecular ion, this method can overstate four-phonon scattering. Without four-phonon scattering, whose calculated rates are unsure once they are so high, the mean width would be 3.8%. The fitted force constants give no imaginary phonon.", "Much of the heat would pass by tunnelling between modes, which this method overestimates in a crystal of weakly bound layers, chains or molecules. The solution itself came to 1.39 W/(m K), as a mean over directions. That and the figures below may be far off, and count as no values. In our tests, crystals that were too anharmonic mostly came out at 0.4 to 0.9 times their measured conductivities, but CuI at 4 times. The force constants were fitted to the forces in 36 randomly displaced supercells, with Born charges found by perturbation theory with PBEsol+U, on the crystal as relaxed in that, with a U of 7 eV on Cu.", "By direction, the solution came to 0.43 W/(m K) along a, 1.62 along b and 2.27 along c, and its principal values are 0.20, 1.62 and 2.35. The lowest lies 11° from the normal to b and c. The lowest isn't settled, since much of it is tunnelling between modes, which this method overestimates across weakly bound layers or chains. The middle principal value, 1.62, may be too high, since 98% of it is tunnelling between modes, which this method overestimates across weakly bound chains or molecules.", "The heat capacity is 2.21 MJ/(m³ K). In displacements as large as classical thermal motion's, the cubic forces are 17% of the harmonic ones. The strongest bonds set that figure, which says little of a loosely held atom. Over all the modes, most of which carry little heat, the phonons' widths are on average 40.0% of their frequencies, and would be 3.8% without four-phonon scattering. Four-phonon collisions make 60% of the scattering of those that carry the heat.", "Half of the heat is carried by phonons below 27 cm⁻¹, and nine tenths below 117, in a spectrum that reaches 3206 and whose widest gap runs from 1593 to 3175. Half is carried by free paths of over 0.94 nm, in modes that hold 0.60% of the heat capacity. Half is carried by phonons that are faster than 1.4 km/s, and half by those that live longer than 0.71 ps. These medians follow whichever modes still carry the heat, so more scattering can raise them.", "By frequency, in steps of 50 cm⁻¹ from zero, the shares of the heat are 75, 13, 5, 1, 0, 0 and 1%, with 5% above 350. By branch, counted from the lowest at each wavevector, the first 6 carry 24, 23, 11, 10, 3 and 2%, and the other 132 together 27%.", "These are the 8 modes with the largest shares of the heat on this mesh of 99 wavevectors, each with its number of equivalent wavevectors, its frequency, speed and lifetime, and their joint share: branch 1 at q = (1/11, 1/3, −1/3), ×4, 24 cm⁻¹, 1.9 km/s, 1.6 ps, 6.3%; branch 2 at q = (1/11, 0, 0), ×2, 12 cm⁻¹, 1.4 km/s, 5.3 ps, 5.8%; branch 2 at q = (1/11, 0, 1/3), ×2, 20 cm⁻¹, 2.1 km/s, 3.0 ps, 5.7%; branch 1 at q = (1/11, 0, 0), ×2, 10 cm⁻¹, 1.2 km/s, 5.1 ps, 3.9%; branch 2 at q = (1/11, 0, −1/3), ×2, 20 cm⁻¹, 2.2 km/s, 1.2 ps, 3.1%; branch 4 at q = (0, 0, 1/3), ×2, 22 cm⁻¹, 2.8 km/s, 0.79 ps, 3.0%; branch 4 at q = (1/11, 0, −1/3), ×2, 28 cm⁻¹, 2.5 km/s, 0.94 ps, 2.9%; branch 1 at q = (1/11, 0, −1/3), ×2, 17 cm⁻¹, 1.6 km/s, 1.9 ps, 2.5%. The modes nearest Γ also stand for the longer waves that the mesh misses, so their shares, and those of the lowest frequencies, depend on the mesh. The four-phonon rates are sampled at random, so the lifetime and share of a mode that is scattered mostly that way can be far off.", "It would be 11% higher without four-phonon scattering, the same with one isotope of each element, and the same by relaxation times. Tunnelling between modes gives 97% of it, or 1.3 W/(m K), which is left out of the shares of the heat above. In grains of 100 nm, whose walls scatter every phonon, it is 1.39 W/(m K), or 100% as much. That includes 1.3 W/(m K) of tunnelling, which was calculated again with the walls' scattering added to the modes' widths. Of the heat in those grains, tunnelling aside, half is carried below 27 cm⁻¹ and nine tenths below 119, and the lowest three branches carry 57%. Tunnelling isn't calculated again for the mean values without four-phonon scattering and with one isotope of each element, but is held at 1.3 W/(m K).", "By the fitted force constants, the lowest optical mode at Γ is 22 cm⁻¹, moving the atoms mostly along a, with 38% of its kinetic energy on Br, 33% on Cu and 13% on C; and the lowest mode of the waves that double the cell, at q = (0, 0, 1/2), is 15 cm⁻¹, moving the atoms mostly along a, with 36% of its kinetic energy on Br, 21% on Cu, 18% on C, 12% on Cl and 11% on N. Under 40 cm⁻¹ the fit can be off by tens of cm⁻¹, and can hide a weak instability. A mode can be low because its atoms are heavy, so these shares needn't show which atom is held most loosely.", "At 600 K its phonons are strongly damped. Heat then also shifts their frequencies, which is left out, and can change the value by a third or more. The widths and the four-phonon share may be too high, and the conductivity too low, since the crystal has stiff bonds, with phonons up to 3206 cm⁻¹, and where such bonds swing, as in a molecular ion, this method can overstate four-phonon scattering. Hydrogen's zero-point motion is large, and its effect on the force constants is left out. In our test, r²SCAN gave LiH 1.5 times its measured conductivity, and NaH 3 times a pressed pellet's.", "In its harmonic spectrum, by frozen waves, a mode at Γ or on the zone's boundary is too soft, beside the calculation's noise, to be sure of its frequency or that it's real."]}, "run_times": {"this_property": ["Drawing of randomly displaced supercells: 12 s on 4 vCPUs (AMD EPYC).", "r²SCAN+rVV10 single point, 37 runs (spin-polarised): from 45 s (276 atoms, 2 k-points) to 5.2 min (460 atoms, 2 k-points) on 16 vCPUs, summing to 89 min.", "r²SCAN+rVV10 single point, 2 runs (460 atoms, 2×2×2 k-mesh, spin-polarised): 5.8 to 6.7 min each on 32 vCPUs (Intel Xeon).", "r²SCAN+rVV10 single point (276 atoms, 2 k-points, spin-polarised): 14 min on 16 vCPUs (Intel Xeon).", "PBEsol+U single point, 3 runs (92 atoms, spin-polarised): from 25 s (12 k-points) to 63 s (32 k-points) on 16 vCPUs (Intel Xeon), summing to 1.9 min.", "PBEsol+U search for the lowest filling of the orbitals (92 atoms, 4 k-points, spin-polarised, light settings): 37 s on 16 vCPUs (Intel Xeon).", "PBEsol+U relaxation, 2 runs (92 atoms, spin-polarised): 81 s (36 k-points, 2 steps) and 1.8 min (16 k-points, 11 steps) on 16 vCPUs (Intel Xeon).", "PBEsol+U single point with band energies, 2 runs (92 atoms, 36 k-points, spin-polarised): 1.9 min (bands at 31 k-points) and 2.8 min (bands at 57 k-points) on 16 vCPUs (Intel Xeon).", "PBEsol+U DFPT permittivity and Born charges with their ground state (92 atoms, 24 k-points, further k-points of its own for the field's response, spin-polarised): 7.4 min on 16 vCPUs (Intel Xeon).", "phono3py and FourPhonon, phonon Boltzmann transport with three-phonon scattering and randomly sampled four-phonon processes, after a fit of force constants to given forces (46 atoms, 99 three-phonon q-points): 25 min on 16 vCPUs (Intel Xeon).", "Together these used 46 vCPU-hours."]}}